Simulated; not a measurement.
{"formula": "CaCo3V4O12", "space_group": "P1", "property": "dielectric response", "method": {"name": "r²SCAN+U (U = 2.3 eV on Co and 1 eV on V) finite displacements for the vibrations and the Born charges, by forces and Berry phases, and HSE06 perturbation theory for the electronic permittivity, at 0 K, in its magnetic order", "program": "dft", "known_error": "In our tests of this method on magnetic insulators in which HSE06 gave a value, most of them with a U, the electronic permittivity was typically 5% from the measured one (12 crystals, whose mean errors reached 10%), and the static one typically 7% (15, many measured at room temperature, whose mean errors reached 21%)."}, "notes": ["Perturbation theory here doesn't take r²SCAN with spin, so the electronic permittivity is HSE06's, on the same structure.", "The indices and the reflectance, at normal incidence, hold well below the gap and above the vibrations, and the polarisability is by Clausius and Mossotti's relation. A single permittivity is a mean over directions, and the single index and the reflectance follow from the mean electronic permittivity. The principal indices are listed lowest first, and the birefringence is their spread.", "Tensors have x along a and y in the plane of a and b, and a Born tensor is that of the atom at its site's listed position, with a row for each direction of the field. An element's sites are numbered in the structure's order.", "The listed frequencies are harmonic, at Γ and transverse, with each degenerate set given once. Stability away from Γ wasn't calculated.", "The remaining notes are on the crystal's structure and ground state.", "In our tests on oxides, the gap in r²SCAN with a U missed measured ones by 0.5 eV on average, and was about as often too wide as too narrow.", "r²SCAN+U can choose the wrong magnetic order, or give one to a crystal that really has none.", "With a U, an order of the d orbitals can distort a crystal far more than it really does."], "caution": "Some of these results are doubtful; see the notes after them.", "values": {"static_permittivity": null, "electronic_permittivity": 6.55, "ionic_permittivity": null, "refractive_index": 2.56, "principal_refractive_indices": [2.508, 2.512, 2.653], "birefringence": 0.145, "reflectance_below_the_gap": 0.192, "electronic_polarisability_Å3_per_formula_unit": 30.8, "static_permittivity_tensor": null, "electronic_permittivity_tensor": [[7.01, -0.1, -0.12], [-0.1, 6.31, 0.03], [-0.12, 0.03, 6.32]], "born_charges_e": [{"site": "Ca", "mean": 2.53, "tensor": [[2.43, 0.08, -0.07], [0.02, 2.53, 0.26], [0.07, -0.26, 2.62]]}, {"site": "Co1", "mean": 2.29, "tensor": [[2.44, 0.08, -0.66], [-0.11, 2.33, 0.26], [-0.08, 0.42, 2.1]]}, {"site": "Co2", "mean": 2.33, "tensor": [[2.55, 0.44, 0.44], [0.1, 2.47, -0.37], [-0.02, -0.23, 1.97]]}, {"site": "Co3", "mean": 2.34, "tensor": [[2.5, -0.66, 0.16], [-0.03, 1.82, -0.17], [0.15, 0.04, 2.69]]}, {"site": "V1", "mean": 6.31, "tensor": [[6.22, -0.71, 0.4], [-0.47, 6.44, 0.65], [0.31, -1.27, 6.27]]}, {"site": "V2", "mean": 6.24, "tensor": [[7.04, 0.13, 0.33], [1.77, 6.57, 0.41], [-0.15, 0.48, 5.12]]}, {"site": "V3", "mean": 6.07, "tensor": [[7.15, -0.44, -0.21], [-0.53, 5.42, -0.83], [1.51, -0.59, 5.64]]}, {"site": "V4", "mean": 6.31, "tensor": [[7.36, 0.41, -0.01], [-1.01, 5.21, 0.21], [-1.24, 0.19, 6.34]]}, {"site": "O1", "mean": -3.07, "tensor": [[-3.87, 0.71, 1.74], [1.02, -2.13, -0.97], [1.46, -0.83, -3.22]]}, {"site": "O2", "mean": -2.77, "tensor": [[-2.88, -1.21, -0.22], [-1.31, -3.61, 0.12], [-0.16, 0.25, -1.81]]}, {"site": "O3", "mean": -3.04, "tensor": [[-3.45, -1.4, -0.12], [-1.84, -3.81, 0.18], [0.07, 0.12, -1.85]]}, {"site": "O4", "mean": -2.84, "tensor": [[-3.11, 0.42, -0.76], [0.41, -2.05, 0.54], [-1.58, 0.69, -3.36]]}, {"site": "O5", "mean": -3.02, "tensor": [[-3.39, 1.43, -1.76], [1.26, -2.69, 0.9], [-1.15, 0.92, -2.99]]}, {"site": "O6", "mean": -3.1, "tensor": [[-2.92, 1.0, 1.51], [0.8, -2.7, -1.01], [1.51, -0.74, -3.68]]}, {"site": "O7", "mean": -2.48, "tensor": [[-2.42, 0.43, 1.06], [0.32, -2.17, -0.69], [0.84, -0.26, -2.84]]}, {"site": "O8", "mean": -2.86, "tensor": [[-2.7, 0.5, -0.83], [0.64, -2.36, 0.37], [-1.24, 1.09, -3.51]]}, {"site": "O9", "mean": -2.93, "tensor": [[-3.65, 1.16, -1.44], [1.14, -2.37, 1.15], [-1.35, 0.89, -2.76]]}, {"site": "O10", "mean": -2.96, "tensor": [[-3.64, -1.55, -0.51], [-1.59, -3.64, -0.18], [0.04, -0.12, -1.6]]}, {"site": "O11", "mean": -2.54, "tensor": [[-2.53, -1.14, 0], [-1.36, -3.22, -0.17], [-0.36, 0.08, -1.86]]}, {"site": "O12", "mean": -2.82, "tensor": [[-3.14, 0.31, 0.94], [0.77, -2.06, -0.67], [1.36, -0.88, -3.28]]}], "infrared_active_frequencies_cm-1": [27, 82, 87, 138, 145, 148, 153, 160, 165, 173, 180, 195, 207, 209, 221, 227, 240, 246, 251, 258, 262, 270, 278, 291, 296, 304, 336, 358, 367, 372, 391, 394, 404, 411, 419, 429, 437, 446, 461, 464, 480, 484, 490, 496, 504, 507, 530, 534, 552, 557, 564, 574, 586, 606, 702, 723, 732], "permittivity_that_each_adds": null, "other_optical_frequencies_cm-1": [], "highest_polar_longitudinal_frequency_cm-1": 829}, "structure": {"cell": {"a": 6.353, "b": 6.369, "c": 6.372, "alpha": 109.49, "beta": 109.49, "gamma": 109.25}, "sites": [["Ca", "1a", 0, 0, 0], ["Co", "1a", 0.4522, 0.5022, 0.9561], ["Co", "1a", 0.4961, 0.9592, 0.4531], ["Co", "1a", 0.9979, 0.4905, 0.4939], ["V", "1a", 0.4949, 0.0033, 0.9861], ["V", "1a", 0.5013, 0.4999, 0.491], ["V", "1a", 0.9801, 0.4861, 0.9834], ["V", "1a", 0.9968, 0.9899, 0.4912], ["O", "1a", 0.1049, 0.8163, 0.3046], ["O", "1a", 0.1885, 0.6851, 0.8757], ["O", "1a", 0.2047, 0.3054, 0.4995], ["O", "1a", 0.295, 0.4993, 0.1893], ["O", "1a", 0.297, 0.1155, 0.8239], ["O", "1a", 0.4763, 0.1795, 0.2919], ["O", "1a", 0.5165, 0.8148, 0.6978], ["O", "1a", 0.6909, 0.8859, 0.1879], ["O", "1a", 0.7114, 0.5189, 0.8253], ["O", "1a", 0.8069, 0.6908, 0.5175], ["O", "1a", 0.8219, 0.2909, 0.1147], ["O", "1a", 0.8874, 0.1764, 0.6919]], "relaxed_in": "r²SCAN+U (U = 2.3 eV on Co and 1 eV on V)", "starting_structure": "a measured one from the Crystallography Open Database"}, "ground_state": {"method": "r²SCAN+U", "program": "dft", "energy_above_hull_meV_per_atom": 57, "magnetic_order": "antiferromagnetic", "kind_of_order_is_decided_in_this_method": false}, "notes_on_the_results": {"notes": ["The static permittivity is too unsure to count as a result. A polar vibration, at 27 cm⁻¹, is too near zero to tell whether the crystal would distort, since for such a vibration a real frequency under 60 cm⁻¹ can't be told from an imaginary one. As calculated, the static permittivity would be principal values of 48.3, 61.4 and 159, with a mean of 89.7. The polar vibrations' mean frequency, weighted by what each adds and taken over inverse squares, is only roughly 38 cm⁻¹.", "The lowest optical vibration's kinetic energy is 83% Co and 11% O, and the highest one's 98% O.", "Where the gap without exact exchange is narrow or closed, as it is here, HSE06's electronic permittivity can be far off.", "A comparison in PBEsol, with a U of 3.32 eV on Co and 2.4 eV on V, on the crystal relaxed again, gave no result. One of its runs stopped before its end. That relaxation, and any run in PBEsol with phonons or Berry phases, count in this record's times, but not in its values.", "The remaining notes are on the crystal's structure and ground state.", "The crystal's relaxation began in space group Im-3 with 20 atoms in the primitive cell, and didn't keep that symmetry.", "The magnetic order is undecided, since the lowest states are too close to rank with confidence.", "The pattern of the opposed spins is in doubt, since the order that was lowest in rougher runs seems to lack a change of structure by which the ground state gained. The gap depends on the order: in r²SCAN+U and on the same k-points, another state, with a net moment of 7.0 μB per formula unit, has a gap that is 0.25 eV narrower."]}, "run_times": {"this_property": ["r²SCAN+U finite-difference Γ-point phonons with their ground state (40 atoms, 60 k-points, spin-polarised): 6.0 h on 16 vCPUs (AMD EPYC).", "r²SCAN+U single point with Berry-phase polarisation, 121 runs (40 atoms, 144 k-points, spin-polarised): 3.6 to 10 min each on 16 vCPUs, summing to 10 h.", "HSE06 single point (40 atoms, 24 k-points, spin-polarised): 3.8 h on 16 vCPUs (AMD EPYC).", "HSE06 DFPT permittivity and Born charges with their ground state (40 atoms, 24 k-points, further k-points of its own for the field's response, spin-polarised): 30 min on 32 vCPUs (AMD EPYC).", "PBEsol+U single point, 3 runs (40 atoms, spin-polarised): from 47 s (24 k-points) to 4.3 min (144 k-points) on 16 vCPUs (AMD EPYC), summing to 6.4 min.", "PBEsol+U search for the lowest filling of the orbitals (40 atoms, 8 k-points, spin-polarised, light settings): 6.5 min on 16 vCPUs (AMD EPYC).", "PBEsol+U relaxation, 2 runs (40 atoms, spin-polarised): 3.6 min (100 k-points, 2 steps) and 5.5 min (48 k-points, 10 steps) on 16 vCPUs (AMD EPYC).", "PBEsol+U single point with band energies, 2 runs (40 atoms, 100 k-points, spin-polarised): 2.0 min (bands at 30 k-points) and 5.2 min (bands at 193 k-points) on 16 vCPUs (AMD EPYC).", "PBEsol+U DFPT Γ-point phonons, permittivity and Born charges with their ground state, unfinished (40 atoms, 60 k-points, spin-polarised): 4.3 h on 16 vCPUs (AMD EPYC).", "Together these used 410 vCPU-hours."]}}